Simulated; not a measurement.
{"film": "amorphous Ga₂O₃", "defect": "an oxygen vacancy", "method": "Plane-wave PAW DFT in VASP 6.6.1, with the potentials In_d, Ga_d_GW, Zn, O and H, at 450 eV, in a periodic amorphous cell of about 72 metal atoms, made self-consistent at the one k-point (¼, ¼, ¼). Each run begins with a rough one in PBEsol, which in a charged cell gives a BRMIX warning, as it starts from neutral atoms. Every run is a single point at a structure that r²SCAN relaxed in our DFT code, in a cell that a learned potential had quenched. A defect's structure is a minimum from a search about one site. It needn't be the lowest there, nor its charge the stable one. The cell has one defect for about 100 O, and a uniform background cancels any charge. Its O are matched to the perfect film's by the least movement, which also names any vacant site, and a distance from the defect is from the nearest of that site and its H. r²SCAN and LAK are meta-GGAs, and HSE06 is a screened hybrid. A shift is a core electron's binding energy, as XPS sees it, less its element's mean in the perfect cell. An initial-state shift has no hole, and is that of the depth of r²SCAN's 1s level, for the metals too. A shift with the hole comes from the cost in total energy of taking an electron from one atom's O 1s, In 3d, Ga 2p or Zn 2p shell and out of the cell, while the valence electrons relax, without spin, and the atoms and the other core electrons are held. That cost less the 1s level's depth is set against its mean over eight O, or two atoms of that metal, drawn at random from the perfect cell, and the difference is added to the initial-state shift. A defect's cell is aligned with the perfect one on the levels of the half of the atoms that lie furthest from the defect. The atoms described are any hydroxyl's O, the nearest metal to any H on metal and, where electrons are trapped, the nearby metal or pair of metals whose spheres gain most s electrons in r²SCAN. Beside an H, those must also match the metals that hold the electrons in our DFT code. If that leaves no O or no metal, the most changed one is added, which is that within 4 Å whose 1s level the defect moves most, up or down. In, Ga and Zn count as bonded to O within 2.65, 2.35 and 2.5 Å, and to H within 2.45, 2.2 and 2.25, and H to O within 1.3.", "film's_making": "The film is modelled by 8 cubic, periodic and stoichiometric cells of 180 atoms, with no surface and no hydrogen of their own. A learned potential cooled each from a melt, at 10 K/ps from 1,900 to 700 K, at no pressure. r²SCAN relaxed the cells to zero pressure, though a cube keeps a shear stress of about 1 GPa, and aged them: it put a vacancy (neutral, and +2) or a proton at each O, or a hydride beside each metal atom, relaxed, undid that and relaxed again, and kept any form that was over 0.04 eV lower with no O–O or metal–metal bond. A wider search can still find lower ones. A sputtered or ALD film isn't made so, and its structure may differ.", "known_errors": "An initial-state shift can have the wrong sign beside a defect: in our first 450 or so defects, r²SCAN's hole added 0.4 to 1.0 eV at a hydroxyl, and took 0.3 to 1.0 eV from a metal with trapped electrons, 0.2 ± 0.1 from a hydride's metal and 0.1 ± 0.2 from an O beside a vacancy. Beside a charged defect that was alone, with no free carriers, the shifts would be roughly 0.2 eV higher for each positive charge and lower for each negative one, which can be 100% of them, and that isn't added. The few drawn atoms leave the zero of the shifts with a hole unsure by about 0.04 eV, or 8% of a shift of 0.5 eV. In five defects' cells, a cutoff of 600 eV or four k-points moved r²SCAN's shifts by at most 0.01 eV, or 2% of their mean size. Between gases, such shifts were within about 5% of those of PySCF with all electrons, though each metal had only two or three gases. No larger cell was tried, and no second code has repeated a film.", "lab_check": "Against hydroxyls' measured O 1s shifts in eight crystalline hydroxides and oxyhydroxides, r²SCAN's were 14% (0.16 eV) off on average, mostly too small, which passes our bar of 25%. LAK's and HSE06's were 12% off. In amorphous InGaZnO₄, ZnGa₂O₄ and ZnAl₂O₄, seven separations of O 1s from a metal's line, less the same in that metal's own oxide, were 92% (0.23 eV) off in r²SCAN, which misses that bar, though the sources themselves scatter by 0.1 to 0.3 eV. The shifts of metal–metal bonds in GaSe and InSe had the right sign and were 33% too small, but are too few for a test. No shift at a vacancy or a hydride was checked.", "series": "XPS shifts: oxygen vacancies in amorphous Ga₂O₃", "cell": {"name": "cell 5, site 116, from a later search", "atoms_with_no_defect": "Ga72 O108", "side_Å": 12.87, "film's_density_g/cm³": 5.26}, "charge": "+2", "metals_about_the_vacant_site_in_the_perfect_film": "Ga3", "atoms_within_4_Å_of_the_defect_or_described_below,_by_their_numbers_in_this_cell,_xyz_in_Å": "the vacant site: 0.00 0.00 0.00; O 155: 1.81 0.86 -0.26; Ga 66: -1.60 1.42 -0.78; Ga 35: 0.24 -1.10 -2.00; O 133: -0.97 0.33 -2.07; Ga 30: 1.81 0.67 1.66; O 139: 0.86 -2.32 -0.68; O 138: 0.24 0.31 2.60; O 154: -2.61 1.02 0.71; O 174: -0.52 2.89 -0.45; O 86: -1.99 -2.22 0.34; Ga 46: 1.32 2.77 -0.18; Ga 57: -0.37 -3.01 0.60; Ga 15: 2.80 0.23 -1.74; O 177: 1.63 -0.43 -2.91; O 130: 1.55 2.55 1.68; O 102: 0.37 -2.60 2.25; O 96: -1.22 -1.97 -2.79; Ga 47: -0.44 -1.31 3.40; O 116: 3.16 -0.53 2.01; O 131: -3.66 -0.84 -1.31", "about_this_form": ["A wider search in r²SCAN has since found a lower form at this site and charge."], "atoms": [{"line": "O 1s of atom 155", "is": "the most changed O within 4 Å", "neighbours_(and_how_many_O_each_metal_has)": "Ga at 1.89 Å (4 O), Ga at 1.93 Å (4 O), Ga at 1.98 Å (4 O)", "from_the_defect_Å": 2.02, "in_the_perfect_film": "Ga at 1.82 Å (4 O), Ga at 1.91 Å (4 O), Ga at 2.00 Å (5 O)", "moved_from_there_Å": 0.65, "initial-state_shift_in_r²SCAN_eV": 0.71, "of_which_the_change_from_the_perfect_film_eV": 1.1, "shift_with_the_hole_eV": {"r²SCAN": 0.52, "LAK": 0.56, "HSE06": 0.54}}, {"line": "Ga 2p of atom 30", "is": "the most changed metal within 4 Å", "neighbours": "O at 1.84, 1.86, 1.90 and 1.93 Å; nearest metal Ga at 2.84 Å", "from_the_defect_Å": 2.55, "in_the_perfect_film": "O at 1.89, 1.91, 1.94, 2.00 and 2.02 Å; nearest metal Ga at 2.80 Å", "moved_from_there_Å": 0.61, "initial-state_shift_in_r²SCAN_eV": 0.67, "of_which_the_change_from_the_perfect_film_eV": 0.94, "shift_with_the_hole_eV": {"r²SCAN": 0.67, "LAK": 0.67, "HSE06": 0.7}}], "other_atoms_within_4_Å": {"columns": "the atom (and its neighbours), its distance from the defect in Å, its initial-state shift in r²SCAN, and the change in that from the perfect film, in eV", "rows": ["Ga 66 (4 O, was 5 O) 2.28 0.32 0.75", "Ga 35 (4 O, was 5 O) 2.29 0.24 0.93", "O 133 (Ga3) 2.31 0.30 1.03", "O 139 (Ga3) 2.57 1.02 0.88", "O 138 (Ga3) 2.63 0.48 0.72", "O 154 (Ga3) 2.89 0.85 0.62", "O 174 (Ga3) 2.97 0.42 0.72", "O 86 (Ga3) 3.00 0.07 0.40", "Ga 46 (4 O) 3.07 -0.02 0.57", "Ga 57 (4 O) 3.09 0.20 0.31", "Ga 15 (4 O) 3.31 0.50 0.47", "O 177 (Ga2) 3.36 -0.61 0.47", "O 130 (Ga3) 3.42 0.31 0.69", "O 102 (Ga3) 3.46 0.88 0.20", "O 96 (Ga3) 3.62 0.45 0.41", "Ga 47 (4 O) 3.68 0.28 0.19", "O 116 (Ga3, was Ga2) 3.78 0.48 0.88", "O 131 (Ga3) 3.98 0.14 0.25"]}, "initial-state_shifts_in_r²SCAN_of_the_cell's_107_O": {"mean_change_from_the_perfect_film_of_the_13_within_4_Å_eV": 0.64, "greatest_eV": {"here": 1.64, "at_the_same_sites_in_the_perfect_film": 1.3}, "number_over_+0.8_eV": {"here": 5, "at_the_same_sites_in_the_perfect_film": 1}}, "rough_addition_to_the_shifts_beside_the_defect_if_it_were_alone,_with_no_background_or_free_carriers,_as_a_point_charge_in_the_film's_calculated_static_permittivity_eV": 0.47, "mean_seconds_for_one_hole_on_16_vCPUs,_with_the_last_two_starting_from_r²SCAN's_orbitals": {"the start in PBEsol": 250, "r²SCAN": 294, "LAK": 292, "HSE06": 2215}, "run_times": ["r²SCAN ground state, with core levels and field gradients, in VASP, 2 runs (179 to 180 atoms): 652 to 764 s each on 16 vCPUs (AMD EPYC, Intel Xeon).", "single points with a core hole in r²SCAN, then LAK, then HSE06, in VASP, 2 runs (179 atoms): 2,670 to 3,433 s each on 16 vCPUs (AMD EPYC, Intel Xeon).", "LAK ground state, with core levels and field gradients, in VASP (179 atoms): 721 s on 16 vCPUs (AMD EPYC).", "HSE06 ground state, with core levels and field gradients, in VASP (179 atoms): 2,651 s on 16 vCPUs (AMD EPYC)."]}